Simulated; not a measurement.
{"formula": "Mg2ZrZn6", "space_group": "P6/mmm", "property": "relaxed structure and formation energy", "method": {"name": "r²SCAN", "program": "dft", "known_error": "On alloys and other crystals with few anions or none in our tests, it missed measured formation enthalpies by 0.05 eV per atom and volumes by 1.5% on average. Its competing phases and elements may have used any of our builds. Put on one zero, their energies agreed within 0.13 meV per atom in nine of ten, but about one magnetic run in fifty ended in another state."}, "notes": ["A learned potential took the relaxation's first steps, and DFT finished it. No distortion of lower symmetry was looked for, except any that an order of spins or orbitals brings, so the crystal may be unstable against one.", "The hull is built from a list of measured and predicted phases of these elements, in the same method. Most of those were relaxed by a learned potential and then loosely by DFT, which in a few left the potential's cell as it was.", "In our tests the cohesive energies of 22 transition metals missed by 0.4 eV per atom on average, and a compound carries its elements' errors in proportion.", "The states at the Fermi level are averaged over about 0.1 eV.", "The formation energy is relative to hcp Mg, ω-Zr (lower in r²SCAN than its usual form) and hcp Zn.", "Our list of phases has no other structure of this formula, so none was compared."], "structure": {"cell": {"a": 7.616, "c": 2.98}, "sites": [["Mg", "2c", "1/3", "2/3", 0], ["Zr", "1a", 0, 0, 0], ["Zn", "6k", 0.3343, 0, 0.5]], "relaxed_in": "r²SCAN", "before_relaxation": {"source": "a calculated one from the Alexandria database", "space_group": "P6/mmm", "cell": {"a": 7.729, "c": 2.986}, "sites": [["Mg", "2c", "1/3", "2/3", 0], ["Zr", "1a", 0, 0, 0], ["Zn", "6k", 0.3342, 0, 0.5]]}}, "values": {"formation_energy_eV_per_atom": -0.168, "energy_above_hull_meV_per_atom": 83, "cohesive_energy_eV_per_atom": 2.16, "band_gap_eV": 0.0, "states_at_fermi_level_per_eV_per_atom": 0.48, "unenhanced_sommerfeld_coefficient_mJ_per_K2_per_mol_of_atoms": 1.13, "density_g_per_cm3": 5.9, "volume_Å3_per_atom": 16.64, "magnetic_order": "none", "dimensions_of_bonding": 3, "is_polar": false, "nearest_neighbours_Å": {"Zn–Zn": 2.52, "Mg–Zn": 2.94, "Zr–Zn": 2.95}, "neighbours": {"Mg": "12 Zn at 2.94 Å and 2 Mg at 2.98 Å", "Zr": "12 Zn at 2.95 Å and 2 Zr at 2.98 Å", "Zn": "5 Zn (1 at 2.52, 2 at 2.55 and 2 at 2.98 Å), 4 Mg at 2.94 Å and 2 Zr at 2.95 Å"}, "lowest_mixture_of_other_formulas": [{"formula": "MgZrZn4", "space_group": "P6/mmm", "share_of_atoms": 0.667, "formation_energy_eV_per_atom": -0.294, "structure_is_by_analogy": true}, {"formula": "MgZn2", "space_group": "P6_3/mmc", "share_of_atoms": 0.333, "formation_energy_eV_per_atom": -0.165, "structure_is_from": "the Materials Project"}], "energy_above_that_mixture_meV_per_atom": 83}, "notes_on_the_results": {"notes": ["No lower state came from starting with parallel or opposed spins."]}, "run_times": {"relaxation_and_ground_state": ["The learned potential PET-MAD, first guess at the structure, which DFT may not use (9 atoms): 9 s on 4 vCPUs (Intel Xeon).", "r²SCAN single point, 8 runs: from 4 s (9 atoms, 432 k-points, light settings) to 13 s (9 atoms, 300 k-points, spin-polarised, light settings) on 4 vCPUs (AMD EPYC), summing to 70 s.", "r²SCAN single point, 2 runs (18 atoms, 216 k-points, spin-polarised, light settings): 12 to 13 s each on 16 vCPUs (AMD EPYC).", "r²SCAN relaxation (9 atoms, 325 k-points, 4 steps): 15 s on 4 vCPUs (AMD EPYC).", "r²SCAN single point with band energies (9 atoms, 325 k-points, bands at 156 k-points): 9 s on 16 vCPUs (AMD EPYC).", "Together these used 15 vCPU-minutes."]}}